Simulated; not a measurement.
{"material": "LaNi2Al3", "space_group": "Cmcm (63)", "method": "Plane-wave PAW DFT in our DFT code, on a perfect, fully ordered crystal, which may really be disordered, or stable only at another pressure or temperature. The main method, r²SCAN, relaxed it at 0 K within its space group, and searched its primitive cell for a lower electronic or magnetic state. Its Fermi surface is in r²SCAN, PBEsol, LAK (the meta-GGA of Lebeda, Aschebrock and Kümmel), HSE06 and r²SCAN with spin–orbit coupling, all from that structure and any moments, with no further search. Spin–orbit coupling is left out unless it's named. The interpolated bands were cut into sheets at a row of energies, for a thermal mean at 295 K, and Chambers's formula was summed over the electrons' semiclassical orbits on them, without magnetic breakdown. Except in any section on phonons, the scattering isn't calculated. Every state is assumed to have either the same mean free path λ or the same relaxation time, whose size then cancels from the weak-field Hall coefficient. In r²SCAN with spin–orbit coupling the sheets are the program's coarser ones, since the run with the usual ones failed. The Hall tensors for assumed scattering in r²SCAN with spin–orbit coupling, at 295 K, and any bands' parts of them, come instead from further runs, in which our own code summed the weak-field limit of Chambers's formula over the sheets' triangles, with no orbits. Those sheets were cut at the usual accuracy, though in r²SCAN with spin–orbit coupling without the program's optional refinement.", "definitions": "The Hall tensor R is that of E = (R B) × J, and is negative for electrons. Its mean is a third of its trace. The Hall density is 1/|eR|, from that mean, and counts the carriers only for a single round pocket. ρλ is the resistivity times an equal path, and its mean is that of the mean conductivity. The Hall mobility is the size of the mean R over the mean resistivity, so in an anisotropic metal it mixes directions. It's left out where the anisotropy is extreme, or puts it above the mobility for every choice of axes. The ballistic conductance is per area of the named plane. x lies along a, y in the plane of a and b, and z at right angles to both.", "tests": "Our tests, as shares of a Hall tensor's largest component (or of 0.5e-10 m³/C, if that is more), for assumed scattering: in the main method, finer meshes and sheets moved about 4,000 metals' tensors at 0 K by a median 0.3%, about one in 100 by over 10%, and the worst by 56%. Our own sum over the triangles stands in for the orbits where the usual sheets failed, where ρλ differs over tenfold between directions, or where the tensors at 0 and 295 K lie very far apart. In PBEsol, VASP with BoltzTraP2 repeated 131 cells of up to 8 atoms within a median 2.5% for equal paths and 5% for equal times, though a tenth were over about 20% off, and the worst 73%. The finer settings moved the mean transverse magnetoresistance at 100 T nm by a median 0.3% of itself and up to 20%, where it's over 0.001%. HSE06's k-mesh is twice as coarse as the others', and neither it nor the phonons' meshes were tested.", "lab_check": "Our Hall coefficients missed their lab check, which was fixed beforehand for equal paths. In 15 nonmagnetic compounds at room temperature, two of them silicides and none an aluminide, the main method's differed from the measured ones by a median 59%, with one sign wrong, and 5 of 14 elements' signs were wrong too. For equal times the compounds' differed by 57%, with no sign wrong. With the phonons' own scattering they differed by 39%, with no sign wrong, in the 14 that gave a value. Most of the measurements are of films or were read off figures, and three doubtful ones were left out. Other studies of three of our worst misses, which we looked for only afterwards, differ from those used by up to tenfold and lie nearer to ours, so these figures may overstate our errors up to twofold.", "doubts": ["Some of these results are doubtful; see the notes after them."], "with_the_phonons'_scattering": "Its phonons weren't calculated, so its stability is unchecked too.", "Hall_coefficient_at_295_K_for_assumed_scattering_1e-10_m3_C": {"r²SCAN": {"equal_mean_free_paths": {"field along a": 3.23, "field along b": 2.2, "field along c": -6.78, "mean": -0.449}, "equal_relaxation_times": {"field along a": 4.72, "field along b": 3.6, "field along c": -5.21, "mean": 1.04}}, "PBEsol": {"equal_mean_free_paths": {"field along a": 2.49, "field along b": 2.59, "field along c": -6.58, "mean": -0.502}, "equal_relaxation_times": {"field along a": 4.29, "field along b": 3.8, "field along c": -5.05, "mean": 1.01}}, "LAK": {"equal_mean_free_paths": {"field along a": 4.49, "field along b": 1.62, "field along c": -7.96, "mean": -0.618}, "equal_relaxation_times": {"field along a": 5.24, "field along b": 3.42, "field along c": -5.47, "mean": 1.06}}, "HSE06": {"equal_mean_free_paths": {"field along a": 3.25, "field along b": 1.72, "field along c": -7.45, "mean": -0.825}, "equal_relaxation_times": {"field along a": 4.67, "field along b": 3.46, "field along c": -5.16, "mean": 0.989}}, "r²SCAN with spin–orbit coupling": {"equal_mean_free_paths": {"field along a": 3.71, "field along b": 2.31, "field along c": -6.66, "mean": -0.211}, "equal_relaxation_times": {"field along a": 5.26, "field along b": 3.89, "field along c": -4.89, "mean": 1.42}}}, "its_mean_for_equal_paths": {"sign": "All 5 methods with a value have it negative, though they share that assumption.", "range_across_methods_1e-10_m3_C": 0.614, "as_percent_of_their_mean_size": 120.0, "equal_times_give_the_opposite_sign_in": ["r²SCAN", "PBEsol", "LAK", "HSE06", "r²SCAN with spin–orbit coupling"]}, "by_band_in_r²SCAN_for_equal_paths": {"about": "The bands near the Fermi level, upwards in energy, but for those with next to no part. Two that a screw axis sticks together on a face of the zone count as one.", "bands": [{"percent_of_the_conductivity": 45.8, "part_of_the_mean_Hall_coefficient_1e-10_m3_C": 4.49}, {"percent_of_the_conductivity": 54.2, "part_of_the_mean_Hall_coefficient_1e-10_m3_C": -4.93}]}, "magnetoresistance": {"about": "The rise of the resistivity in a field, in % and to no finer than 0.001, for equal paths. It depends only on the field times the path. A mean is over fields and currents along x, y and z. These values have no lab check.", "transverse_mean": {"r²SCAN": {"100 T nm": 2.1, "1000 T nm": 53.0}, "PBEsol": {"100 T nm": 2.3, "1000 T nm": 55.0}, "LAK": {"100 T nm": 1.9, "1000 T nm": 52.0}, "HSE06": {"100 T nm": 2.0, "1000 T nm": 56.0}, "r²SCAN with spin–orbit coupling": {"100 T nm": 2.0, "1000 T nm": 53.0}}, "longitudinal_mean": {"r²SCAN": {"100 T nm": 1.2, "1000 T nm": 19.0}, "PBEsol": {"100 T nm": 1.4, "1000 T nm": 22.0}, "LAK": {"100 T nm": 1.1, "1000 T nm": 17.0}, "HSE06": {"100 T nm": 1.1, "1000 T nm": 19.0}, "r²SCAN with spin–orbit coupling": {"100 T nm": 1.0, "1000 T nm": 17.0}}, "in_r²SCAN_at_100_T_nm": {"field along x": {"current along x": 0.43, "current along y": 1.7, "current along z": 1.2}, "field along y": {"current along x": 1.2, "current along y": 1.7, "current along z": 1.9}, "field along z": {"current along x": 2.2, "current along y": 4.0, "current along z": 1.4}}}, "Fermi_surface": {"r²SCAN": {"rho_lambda_1e-16_ohm_m2": {"along a": 15.4, "along b": 20.9, "along c": 23.7, "mean": 19.3}, "mean_speed_1e5_m_s": 4.41, "ballistic_conductance_1e15_S_m2": {"(001)": 0.355, "(100)": 0.438, "(010)": 0.374, "(110)": 0.406, "(101)": 0.369, "(011)": 0.341, "(111)": 0.362}}, "PBEsol": {"rho_lambda_1e-16_ohm_m2": {"along a": 14.8, "along b": 20.6, "along c": 21.7, "mean": 18.5}, "mean_speed_1e5_m_s": 4.03, "ballistic_conductance_1e15_S_m2": {"(001)": 0.379, "(100)": 0.459, "(010)": 0.385, "(110)": 0.419, "(101)": 0.394, "(011)": 0.361, "(111)": 0.382}}, "LAK": {"rho_lambda_1e-16_ohm_m2": {"along a": 15.7, "along b": 21.3, "along c": 25.8, "mean": 20.1}, "mean_speed_1e5_m_s": 4.57, "ballistic_conductance_1e15_S_m2": {"(001)": 0.331, "(100)": 0.424, "(010)": 0.363, "(110)": 0.395, "(101)": 0.348, "(011)": 0.325, "(111)": 0.346}}, "HSE06": {"rho_lambda_1e-16_ohm_m2": {"along a": 16.0, "along b": 20.2, "along c": 24.1, "mean": 19.6}, "mean_speed_1e5_m_s": 5.42, "ballistic_conductance_1e15_S_m2": {"(001)": 0.349, "(100)": 0.425, "(010)": 0.379, "(110)": 0.403, "(101)": 0.36, "(011)": 0.34, "(111)": 0.358}}, "r²SCAN with spin–orbit coupling": {"rho_lambda_1e-16_ohm_m2": {"along a": 15.5, "along b": 21.3, "along c": 24.1, "mean": 19.6}, "mean_speed_1e5_m_s": 4.33, "ballistic_conductance_1e15_S_m2": {"(001)": 0.347, "(100)": 0.435, "(010)": 0.367, "(110)": 0.4, "(101)": 0.364, "(011)": 0.336, "(111)": 0.358}}}, "at_0_K": {"Hall_coefficient_1e-10_m3_C": {"r²SCAN": {"equal_mean_free_paths": {"field along a": 4.45, "field along b": 2.61, "field along c": -5.32, "mean": 0.581}, "equal_relaxation_times": {"field along a": 5.0, "field along b": 3.74, "field along c": -4.83, "mean": 1.3}}}, "largest_change_of_a_component_with_finer_meshes_and_sheets_in_r²SCAN": {"equal_mean_free_paths": {"1e-10_m3_C": 0.013, "percent_of_the_largest_component": 0.2}, "equal_relaxation_times": {"1e-10_m3_C": 0.011, "percent_of_the_largest_component": 0.2}}}, "copper_calculated_likewise": {"Hall_coefficient_at_295_K_1e-10_m3_C": {"with_the_phonons'_scattering": {"r²SCAN": -0.399, "PBEsol": -0.389, "RPBE": -0.477}, "equal_mean_free_paths": {"r²SCAN": -0.357, "PBEsol": -0.358, "LAK": -0.35, "HSE06": -0.375}, "equal_relaxation_times": {"r²SCAN": -0.452, "PBEsol": -0.453, "LAK": -0.444, "HSE06": -0.472}}, "transverse_magnetoresistance_at_100_T_nm_percent": {"r²SCAN": 0.027, "PBEsol": 0.027, "LAK": 0.027, "HSE06": 0.028}}, "structure_in_r²SCAN": {"conventional_cell": {"lengths_A": [10.2152, 7.7655, 5.1004], "angles_deg": [90.0, 90.0, 90.0]}, "primitive_vectors_A": [[5.1076, -3.8827, 0.0], [5.1076, 3.8827, 0.0], [0.0, 0.0, 5.1004]], "fractional_sites": [["La", 0.8495, 0.1505, 0.25], ["La", 0.1505, 0.8495, 0.75], ["Ni", 0.3014, 0.3014, 0.0], ["Ni", 0.6986, 0.6986, 0.5], ["Ni", 0.6986, 0.6986, 0.0], ["Ni", 0.3014, 0.3014, 0.5], ["Al", 0.4377, 0.5623, 0.25], ["Al", 0.5623, 0.4377, 0.75], ["Al", 0.4219, 0.9764, 0.25], ["Al", 0.5781, 0.0236, 0.75], ["Al", 0.0236, 0.5781, 0.25], ["Al", 0.9764, 0.4219, 0.75]]}, "notes_on_the_results": {"doubts": ["In HSE06 the program warned of a possible lower state, with a gap or unpaired spins, though true metals can get that warning too. None was searched for.", "The mean Hall coefficient's sign depends on the scattering: r²SCAN's for equal paths is the opposite of that for equal times, and so may be wrong.", "In r²SCAN its bands' parts of the mean Hall coefficient for equal paths nearly cancel, so unequal scattering could change even its sign."]}, "run_times": ["r²SCAN relaxation of the crystal, with a search for lower electronic states, in our DFT code (12 atoms): 380 s on 32 vCPUs (Intel Xeon).", "r²SCAN Fermi sheets at 295 K, with their orbits in a magnetic field, in our DFT code (12 atoms): 278 s on 16 vCPUs (Intel Xeon).", "r²SCAN Fermi sheets at 0 K, with their orbits in a magnetic field, in our DFT code, 2 runs (12 atoms): 137 to 205 s each on 16 vCPUs (Intel Xeon).", "PBEsol Fermi sheets at 295 K, with their orbits in a magnetic field, in our DFT code (12 atoms): 337 s on 16 vCPUs (Intel Xeon).", "LAK Fermi sheets at 295 K, with their orbits in a magnetic field, in our DFT code (12 atoms): 482 s on 16 vCPUs (Intel Xeon).", "HSE06 Fermi sheets at 295 K, with their orbits in a magnetic field, in our DFT code (12 atoms): 261 s on 16 vCPUs (AMD EPYC).", "r²SCAN with spin–orbit coupling Fermi sheets at 295 K, with their orbits in a magnetic field, in our DFT code, in which at least one calculation stopped for want of memory: 213 s on 16 vCPUs (AMD EPYC).", "r²SCAN with spin–orbit coupling Fermi sheets at 295 K, with their orbits in a magnetic field, in our DFT code (12 atoms): 95 s on 16 vCPUs (AMD EPYC).", "r²SCAN with spin–orbit coupling Fermi sheets at 295 K, for the sum over their triangles, in our DFT code (12 atoms): 166 s on 16 vCPUs (Intel Xeon)."]}